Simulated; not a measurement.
{"film": "amorphous In–Zn oxide (In:Zn = 1:2)", "defect": "one added H", "method": "Plane-wave PAW DFT in VASP 6.6.1, with the potentials In_d, Ga_d_GW, Zn, O and H, at 450 eV, in a periodic amorphous cell of about 72 metal atoms, made self-consistent at the one k-point (¼, ¼, ¼). Each run begins with a rough one in PBEsol, which in a charged cell gives a BRMIX warning, as it starts from neutral atoms. Every run is a single point at a structure that r²SCAN relaxed in our DFT code, in a cell that a learned potential had quenched. A defect's structure is a minimum from a search about one site. It needn't be the lowest there, nor its charge the stable one. The cell has one defect for about 100 O, and a uniform background cancels any charge. Its O are matched to the perfect film's by the least movement, which also names any vacant site, and a distance from the defect is from the nearest of that site and its H. The O K edge is the absorption of X-rays by one O's 1s electron, in the dipole approximation, as the mean of three polarisations. The cell is made self-consistent, without spin, with a whole 1s electron or half of one taken from that O and from the cell, in the meta-GGA r²SCAN or LAK. With that density held, the empty levels are found at four special k-points. A line's energy is its level, plus the cost in total energy of the whole hole in the same functional, plus one constant for each method, which puts crystalline ZnO's highest peak at 537.6 eV, the median of seven published spectra, which span 1.1 eV. Lines are Gaussians, 1 eV wide at half height, and there are no vibrations or excitations of a second electron. Everything is for 528 to 548 eV. The edge is where the cross-section first reaches 0.25 Mb, the mean energy is weighted by it, and a peak is a maximum that stands out by 3% of the highest. An initial-state shift is the depth of r²SCAN's 1s level with no hole, less the mean in the perfect cell. For that, the levels of the half of the atoms that lie furthest from the defect are aligned with the perfect cell's. The O is the hydroxyl's, or at a vacancy the one within 4 Å whose level the vacancy changes most, up or down. It's compared with the O at the same site of the perfect film. A film's spectrum would be the mean over all its O. The initial-state shifts aren't corrected for the charged defect's periodic images or background. In, Ga and Zn count as bonded to O within 2.65, 2.35 and 2.5 Å, and to H within 2.45, 2.2 and 2.25, and H to O within 1.3.", "film's_making": "The film is modelled by 7 cubic, periodic and stoichiometric cells of 156 atoms, with no surface and no hydrogen of their own. A learned potential cooled each from a melt, at 10 K/ps from 1,900 to 700 K, at no pressure. 1 more of this film's cells was dropped for beginning to crystallise. r²SCAN relaxed the cells to zero pressure, though a cube keeps a shear stress of about 1 GPa, and aged them: it put a vacancy (neutral, and +2) or a proton at each O, or a hydride beside each metal atom, relaxed, undid that and relaxed again, and kept any form that was over 0.04 eV lower with no O–O or metal–metal bond. A wider search can still find lower ones. A sputtered or ALD film isn't made so, and its structure may differ.", "known_errors": "At three sites in r²SCAN with a whole hole, a 3×3×3 mesh in place of the four k-points changed the cross-section by 1% on average, and moved the edge and peaks by at most 0.1 eV, though a faint peak can come or go. No larger cell was tried, and no second code has repeated a spectrum.", "lab_check": "Six measured peaks of crystalline β-Ga₂O₃, In₂O₃ and Mg(OH)₂ were compared with our nearest ones. On the scale that we had fixed beforehand, from the highest peaks of ZnO and MgO, r²SCAN's with a whole hole were 1.0 eV off on average, or 30% of the peaks' spacing, which misses our bar of 15%. That matched different peaks of MgO, so after seeing the spectra we set the scale here on ZnO alone. On it the miss is 0.5 eV (15%) with a whole hole in either functional, which is no fresh test. Half a hole does as well on the oxides, but gives no separate first peak in the hydroxide. The heights weren't checked, and we found no measured spectrum of a film like these or of a defect.", "series": "O K edges: added H atoms in amorphous In–Zn oxide (In:Zn = 1:2)", "cell": {"name": "cell 3, site 80", "atoms_with_no_defect": "In24 Zn48 O84", "side_Å": 12.44, "film's_density_g/cm³": 6.17}, "charge": "+1", "hydrogen_is": "a hydroxyl", "atoms_within_4_Å_of_the_defect_or_described_below,_by_their_numbers_in_this_cell,_xyz_in_Å": "H 156: 0.00 0.00 0.00; O 105: 0.07 -0.94 0.28; O 148: -0.34 1.44 -0.92; Zn 50: 2.06 -1.08 0.21; Zn 34: 0.50 0.36 -2.33; In 4: -2.41 0.26 -0.38; O 79: 0.19 1.45 2.05; Zn 33: -0.41 -0.85 2.35; Zn 71: -0.45 -2.23 -1.20; In 10: 1.27 2.38 0.31; O 121: 2.14 -0.67 -1.70; O 146: 2.60 0.71 0.84; O 112: -2.35 -0.62 1.64; O 114: -2.33 -2.03 -0.84; O 88: -0.29 -1.33 -3.05; O 126: -2.82 1.90 0.93; O 72: 1.46 -1.22 3.05; In 14: 2.00 0.78 2.93; O 140: -2.56 0.84 -2.50; O 130: -0.62 -2.95 2.25; Zn 48: -1.00 3.36 -1.38; O 87: 2.46 -2.92 0.75; In 8: -2.60 -2.71 1.23", "O": "atom 105", "is": "a hydroxyl's O", "neighbours_(and_how_many_O_each_metal_has)": "Zn at 1.99 Å (4 O), Zn at 2.03 Å (4 O), Zn at 2.12 Å (6 O); H at 0.986 Å", "from_the_defect_Å": 0.99, "in_the_perfect_film": "Zn at 1.95 Å (4 O), Zn at 1.96 Å (4 O), Zn at 2.01 Å (4 O), In at 2.28 Å (7 O)", "moved_from_there_Å": 0.28, "initial-state_shift_in_r²SCAN_eV": 0.62, "of_which_the_change_from_the_perfect_film_eV": 1.11, "absorption_in_the_perfect_film": {"cross-section_in_Mb_at_every_0.5_eV_from_528_eV": {"r²SCAN, whole hole": "0.00 0.00 0.00 0.00 0.01 0.03 0.09 0.19 0.31 0.43 0.61 0.84 0.96 0.87 0.73 0.61 0.61 0.71 0.79 0.91 1.02 0.97 0.81 0.68 0.63 0.55 0.44 0.38 0.35 0.37 0.38 0.39 0.39 0.37 0.34 0.30 0.30 0.31 0.30 0.31 0.30", "r²SCAN, half a hole": "0.00 0.00 0.00 0.02 0.04 0.08 0.15 0.24 0.33 0.44 0.56 0.81 0.96 0.89 0.73 0.64 0.71 0.80 0.90 1.08 1.18 1.11 0.98 0.93 0.86 0.70 0.58 0.50 0.49 0.49 0.48 0.48 0.48 0.45 0.39 0.37 0.36 0.35 0.34 0.34 0.34", "LAK, whole hole": "0.00 0.00 0.00 0.00 0.01 0.04 0.10 0.20 0.32 0.45 0.64 0.85 0.92 0.79 0.66 0.56 0.59 0.70 0.78 0.90 0.99 0.91 0.76 0.65 0.62 0.54 0.43 0.36 0.34 0.36 0.37 0.38 0.39 0.36 0.33 0.30 0.30 0.30 0.29 0.30 0.30"}, "peaks_in_eV_(and_Mb)": {"r²SCAN, whole hole": "534.0 (0.96), 538.1 (1.03), 543.7 (0.40)", "r²SCAN, half a hole": "534.0 (0.97), 538.0 (1.18)", "LAK, whole hole": "533.9 (0.93), 538.0 (0.99), 543.8 (0.39)"}, "edge_eV": {"r²SCAN, whole hole": 531.75, "r²SCAN, half a hole": 531.57, "LAK, whole hole": 531.7}, "mean_energy_eV": {"r²SCAN, whole hole": 538.5, "r²SCAN, half a hole": 538.7, "LAK, whole hole": 538.46}}, "absorption_with_the_defect": {"cross-section_in_Mb_at_every_0.5_eV_from_528_eV": {"r²SCAN, whole hole": "0.00 0.00 0.00 0.00 0.00 0.00 0.00 0.01 0.02 0.06 0.14 0.23 0.31 0.40 0.50 0.61 0.83 1.02 1.03 1.09 1.25 1.38 1.45 1.38 1.12 0.83 0.73 0.69 0.63 0.48 0.36 0.35 0.38 0.38 0.36 0.35 0.32 0.30 0.31 0.33 0.32", "r²SCAN, half a hole": "0.00 0.00 0.00 0.00 0.00 0.00 0.01 0.02 0.05 0.10 0.17 0.22 0.27 0.33 0.40 0.52 0.64 0.70 0.71 0.77 0.93 1.18 1.43 1.63 1.56 1.29 1.15 1.14 1.00 0.74 0.60 0.58 0.57 0.53 0.48 0.42 0.38 0.38 0.40 0.40 0.36", "LAK, whole hole": "0.00 0.00 0.00 0.00 0.00 0.00 0.00 0.01 0.02 0.06 0.13 0.23 0.30 0.38 0.49 0.58 0.78 1.00 1.04 1.08 1.21 1.33 1.41 1.37 1.15 0.85 0.69 0.66 0.62 0.51 0.36 0.33 0.35 0.36 0.35 0.36 0.33 0.30 0.30 0.33 0.33"}, "peaks_in_eV_(and_Mb)": {"r²SCAN, whole hole": "539.0 (1.45)", "r²SCAN, half a hole": "539.6 (1.65)", "LAK, whole hole": "539.1 (1.42)"}, "edge_eV": {"r²SCAN, whole hole": 533.6, "r²SCAN, half a hole": 533.76, "LAK, whole hole": 533.65}, "mean_energy_eV": {"r²SCAN, whole hole": 539.59, "r²SCAN, half a hole": 540.28, "LAK, whole hole": 539.62}}, "change_from_the_perfect_film_eV": {"edge": {"r²SCAN, whole hole": 1.85, "r²SCAN, half a hole": 2.19, "LAK, whole hole": 1.95}, "mean energy": {"r²SCAN, whole hole": 1.09, "r²SCAN, half a hole": 1.58, "LAK, whole hole": 1.16}}, "run_times": ["r²SCAN ground state, with core levels and field gradients, in VASP, 2 runs (156 to 157 atoms): 540 to 632 s each on 16 vCPUs (AMD EPYC).", "r²SCAN single point with a core hole, and its absorption at that density, in VASP, 2 runs (156 to 157 atoms): 802 to 1,664 s each on 16 vCPUs (AMD EPYC, Intel Xeon).", "r²SCAN single point with half a core hole, and its absorption at that density, in VASP, 2 runs (156 to 157 atoms): 1,402 to 1,665 s each on 16 vCPUs (AMD EPYC, Intel Xeon).", "LAK single point with a core hole, and its absorption at that density, in VASP, 2 runs (156 to 157 atoms): 1,997 to 2,748 s each on 16 vCPUs (AMD EPYC, Intel Xeon).", "LAK ground state, with core levels and field gradients, in VASP, 2 runs (156 to 157 atoms): 760 to 844 s each on 16 vCPUs (AMD EPYC, Intel Xeon)."]}